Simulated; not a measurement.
{"formula": "SnRuSbO6", "space_group": "P4_2nm", "property": "phonon spectrum", "method": {"name": "harmonic phonons by finite displacements in r²SCAN", "program": "The DFT code for the forces and phonopy 4.13 for the interpolation, with our own scripts for the force constants and sums", "known_error": "In our tests of r²SCAN on magnetic insulators, mostly with a U, the highest optical frequency at Γ, without any longitudinal shift, was typically 1% from the measured one and at worst 35% (17 crystals), and the entropy, which lacks the spins' part, up to 22% too low (4)."}, "notes": ["The force constants are from frozen waves at 8 distinct wavevectors, on a superlattice that is at least 9 Å across.", "Its magnetic state has less symmetry than its space group, as has any distortion that comes with it, which can split modes, and where it makes two kinds of one named point, the softer is listed.", "The LO–TO splitting is from Born charges and ε∞ found by perturbation theory with PBEsol+U, on the crystal as relaxed in PBEsol+U, with a U of 3.5 eV on Ru, so the longitudinal modes and the highest frequency are less sure than the rest.", "On a superlattice under 10 Å across the displacements may be off by 5% or more, since it has few of the long waves on which they rest.", "The sums over the modes are given whether or not the crystal survives to each temperature, and leave out anharmonicity, thermal expansion and the spins' part.", "An instability between the calculated wavevectors could be missed, as could a weak one to a uniform strain.", "The Debye temperature is that of a Debye spectrum with the same mean frequency, and can lie far from the usual one, which rests on the sound waves.", "The dispersion's lines are in the reciprocal axes of the conventional cell, and run from Γ up to the wave that doubles the primitive cell. A point with * is interpolated, which is least sure for the lowest branches, and can make a real mode imaginary. At ζ = 0 the longitudinal modes have their shift for that direction. On a superlattice under 10 Å across, a low mode with * can be off by half or more, as one was in our test of HfVGe. The moments make some equivalent directions unlike. Each line is only one of those, and its indices don't say which.", "The values leave out spin–orbit coupling.", "The remaining notes are on the crystal's structure and ground state.", "The magnetic orders were compared without spin–orbit coupling, which is strong on Ru, and can change which is lowest.", "r²SCAN can choose the wrong magnetic order, or give one to a crystal that really has none."], "caution": "The crystal's structure or ground state is in some doubt; see the notes after the results.", "structure": {"cell": {"a": 4.674, "c": 9.517}, "sites": [["Sn", "2a", 0, 0, 0], ["Ru", "2a", 0, 0, 0.3327], ["Sb", "2a", 0, 0, 0.6664], ["O", "4c", 0.1898, 0.1898, 0.5029], ["O", "4c", 0.1976, 0.1976, 0.1663], ["O", "4c", 0.1947, 0.1947, 0.8294]], "relaxed_in": "r²SCAN", "starting_structure": "a calculated one from the Alexandria database"}, "values": {"has_imaginary_modes": false, "highest_frequency_cm-1": 759, "optical_frequencies_at_gamma_cm-1": [106, 106, 116, 150, 150, 181, 202, 202, 221, 229, 229, 240, 252, 252, 256, 259, 278, 278, 281, 293, 293, 308, 308, 310, 318, 346, 366, 466, 466, 493, 503, 503, 515, 520, 520, 535, 535, 561, 576, 589, 599, 599, 622, 654, 655, 655, 681, 706, 716, 744, 756], "frequencies_at_zone_boundary_cm-1": {"Z": [62, 62, 63, 63, 139, 139, 158, 158, 161, 161, 202, 202, 227, 227, 240, 240, 246, 246, 279, 279, 289, 289, 290, 290, 307, 307, 320, 320, 359, 359, 473, 473, 498, 498, 510, 510, 532, 532, 544, 544, 578, 578, 598, 598, 627, 627, 655, 655, 667, 667, 713, 713, 750, 750], "M": [94, 94, 108, 108, 136, 136, 158, 158, 191, 191, 206, 206, 230, 230, 248, 248, 255, 255, 270, 270, 274, 274, 278, 278, 296, 296, 319, 319, 365, 365, 465, 465, 499, 499, 504, 504, 532, 532, 540, 540, 545, 545, 567, 567, 610, 610, 656, 656, 712, 712, 721, 721, 754, 754], "A": [101, 101, 107, 107, 138, 138, 175, 180, 203, 203, 208, 214, 216, 216, 225, 238, 242, 242, 252, 255, 268, 273, 275, 275, 324, 327, 336, 337, 345, 345, 480, 480, 493, 501, 502, 502, 515, 515, 537, 541, 552, 552, 564, 572, 610, 610, 656, 656, 709, 716, 720, 723, 752, 752], "X": [120, 120, 149, 149, 155, 155, 164, 164, 171, 171, 187, 187, 206, 206, 227, 227, 245, 245, 274, 274, 293, 293, 295, 295, 310, 310, 318, 318, 358, 358, 463, 463, 504, 504, 514, 514, 518, 518, 554, 554, 578, 578, 616, 616, 631, 631, 633, 633, 691, 692, 729, 729, 750, 750], "R": [129, 129, 145, 145, 153, 153, 169, 169, 179, 179, 191, 191, 217, 217, 230, 230, 237, 237, 264, 264, 265, 265, 283, 283, 323, 323, 340, 340, 346, 346, 472, 472, 505, 505, 514, 514, 516, 516, 552, 552, 579, 579, 615, 615, 629, 629, 636, 636, 695, 695, 729, 729, 745, 746]}, "dispersion_cm-1": {"(ζ, 0, 0)": {"ζ = 0": [0, 0, 0, 106, 106, 116, 150, 151, 181, 202, 205, 221, 229, 240, 243, 252, 253, 256, 259, 278, 279, 281, 293, 294, 308, 310, 318, 342, 346, 366, 466, 467, 493, 503, 510, 515, 520, 533, 535, 555, 561, 576, 589, 599, 602, 622, 654, 655, 681, 706, 716, 737, 744, 756], "ζ = 1/4*": [64, 95, 108, 117, 126, 145, 148, 162, 164, 191, 191, 208, 215, 236, 236, 241, 256, 262, 265, 276, 280, 283, 292, 299, 299, 314, 320, 334, 348, 365, 465, 465, 496, 506, 514, 515, 528, 533, 544, 554, 559, 575, 585, 598, 615, 629, 650, 653, 690, 708, 709, 739, 744, 754], "ζ = 1/2": [120, 120, 149, 149, 155, 155, 164, 164, 171, 171, 187, 187, 206, 206, 227, 227, 245, 245, 274, 274, 293, 293, 295, 295, 310, 310, 318, 318, 358, 358, 463, 463, 504, 504, 514, 514, 518, 518, 554, 554, 578, 578, 616, 616, 631, 631, 633, 633, 691, 692, 729, 729, 750, 750]}, "(ζ, ζ, 0)": {"ζ = 0": [0, 0, 0, 106, 106, 116, 150, 151, 181, 202, 205, 221, 229, 240, 243, 252, 253, 256, 259, 278, 279, 281, 293, 294, 308, 310, 318, 342, 346, 366, 466, 467, 493, 503, 510, 515, 520, 533, 535, 555, 561, 576, 589, 599, 602, 622, 654, 655, 681, 706, 716, 737, 744, 756], "ζ = 1/4*": [63, 89, 112, 144, 151, 156, 157, 169, 170, 176, 195, 196, 215, 216, 241, 246, 254, 254, 265, 270, 282, 285, 293, 293, 307, 314, 315, 325, 348, 367, 461, 467, 497, 511, 512, 512, 531, 538, 541, 541, 548, 567, 579, 602, 618, 633, 645, 654, 684, 703, 719, 738, 747, 758], "ζ = 1/2": [94, 94, 108, 108, 136, 136, 158, 158, 191, 191, 206, 206, 230, 230, 248, 248, 255, 255, 270, 270, 274, 274, 278, 278, 296, 296, 319, 319, 365, 365, 465, 465, 499, 499, 504, 504, 532, 532, 540, 540, 545, 545, 567, 567, 610, 610, 656, 656, 712, 712, 721, 721, 754, 754]}, "(0, 0, ζ)": {"ζ = 0": [0, 0, 0, 106, 106, 116, 150, 150, 181, 202, 202, 221, 229, 229, 240, 252, 253, 256, 259, 278, 278, 283, 293, 293, 308, 308, 316, 318, 346, 366, 466, 466, 503, 503, 515, 520, 520, 535, 535, 549, 571, 589, 599, 599, 622, 645, 655, 655, 655, 681, 706, 716, 744, 756], "ζ = 1/4*": [32, 32, 71, 91, 91, 129, 156, 156, 189, 194, 202, 202, 209, 233, 233, 251, 251, 262, 264, 278, 278, 291, 291, 298, 308, 308, 309, 323, 351, 364, 469, 469, 501, 501, 514, 514, 520, 540, 540, 544, 572, 586, 598, 598, 622, 639, 655, 655, 658, 677, 709, 715, 746, 754], "ζ = 1/2": [62, 62, 63, 63, 139, 139, 158, 158, 161, 161, 202, 202, 227, 227, 240, 240, 246, 246, 279, 279, 289, 289, 290, 290, 307, 307, 320, 320, 359, 359, 473, 473, 498, 498, 510, 510, 532, 532, 544, 544, 578, 578, 598, 598, 627, 627, 655, 655, 667, 667, 713, 713, 750, 750]}}, "density_of_states": {"bin_width_cm-1": 40, "percent_of_modes": [0, 1, 4, 7, 9, 7, 11, 8, 7, 1, 0, 4, 8, 9, 5, 5, 4, 5, 6]}, "mean_frequency_cm-1": 392, "mean_frequency_by_element_cm-1": {"Sn": 211, "Ru": 258, "Sb": 233, "O": 471}, "debye_temperature_of_the_mean_frequency_K": 752, "widest_gap_cm-1": 94, "branch_groups": [{"branches": 30, "range_cm-1": [0, 367], "kinetic_energy_percent": {"O": 44, "Sn": 19, "Sb": 19, "Ru": 18}}, {"branches": 2, "range_cm-1": [461, 481], "kinetic_energy_percent": {"O": 97}}, {"branches": 22, "range_cm-1": [493, 759], "kinetic_energy_percent": {"O": 95}}], "zero_point_energy_meV_per_atom": 72.9, "vibrational_free_energy_meV_per_atom": {"50 K": 73, "100 K": 72, "200 K": 65, "298 K": 51, "600 K": -26, "1000 K": -184}, "vibrational_entropy_J_per_K_mol_atoms": {"50 K": 0.6, "100 K": 3.4, "200 K": 10.4, "298 K": 16.8, "600 K": 31.4, "1000 K": 43.5}, "isochoric_heat_capacity_J_per_K_mol_atoms": {"50 K": 1.8, "100 K": 6.6, "200 K": 14.0, "298 K": 18.3, "600 K": 22.8, "1000 K": 24.1}, "isochoric_specific_heat_at_298_K_J_per_g_K": 0.376, "mean_on_site_force_constant_N_per_m": {"Sn": 405, "Ru": 484, "Sb": 502, "O": 241}, "rms_displacement_along_one_axis_at_298_K_Å": {"Sn": 0.053, "Ru": 0.048, "Sb": 0.05, "O": 0.073}, "rms_displacement_along_one_axis_at_0_K_Å": {"Sn": 0.029, "Ru": 0.028, "Sb": 0.028, "O": 0.053}, "rms_displacement_by_axis_at_298_K_Å": {"Sn": {"c": 0.048, "perpendicular to c": 0.056}, "Ru": {"c": 0.044, "perpendicular to c": 0.05}, "Sb": {"c": 0.046, "perpendicular to c": 0.052}, "O": {"c": 0.062, "perpendicular to c": 0.078}}}, "ground_state": {"method": "r²SCAN", "program": "dft", "energy_above_hull_meV_per_atom": 19, "magnetic_order": "antiferromagnetic", "kind_of_order_is_decided_in_this_method": false}, "notes_on_the_results": {"notes": ["The optical frequencies at Γ are without the shift of the longitudinal modes, which takes none above the highest.", "The zone's boundary is listed only where a wave doubles the cell. The softest mode there has 35% of its kinetic energy on Sn, 28% on Sb, 20% on Ru and 18% on O, and moves the atoms mostly perpendicular to c. Sn moves furthest.", "The forces are those of its calculated antiferromagnetic order at 0 K.", "The remaining notes are on the crystal's structure and ground state.", "The magnetic order is undecided, since the lowest states are too close to rank with confidence.", "The gap depends on the order: in r²SCAN and on the same k-points, another state, with a net moment of 1.0 μB per formula unit, has a gap that is 0.15 eV narrower.", "The ground state's band edges weren't searched for again with spin–orbit coupling, so its gap with that may be too wide.", "Without a U, the gap in r²SCAN of a compound with moments on an open d shell can be several times too narrow."]}, "run_times": {"this_property": ["r²SCAN single point, 244 runs (spin-polarised): from 55 s (36 atoms, 160 k-points) to 4.1 min (72 atoms, 80 k-points) on 16 vCPUs (AMD EPYC), summing to 10 h.", "PBEsol+U single point, 2 runs (36 atoms, 24 k-points, spin-polarised): 32 to 40 s each on 4 vCPUs (AMD EPYC).", "PBEsol+U single point, 2 runs (36 atoms, spin-polarised): 33 s (90 k-points) and 37 s (96 k-points) on 16 vCPUs (AMD EPYC).", "PBEsol+U search for the lowest filling of the orbitals (36 atoms, 12 k-points, spin-polarised, light settings): 4.7 min on 4 vCPUs (AMD EPYC).", "PBEsol+U relaxation (36 atoms, 54 k-points, spin-polarised, 5 steps): 33 s on 16 vCPUs (AMD EPYC).", "PBEsol+U single point with band energies, 2 runs (36 atoms, 90 k-points, spin-polarised): 34 s (bands at 10 k-points) and 92 s (bands at 87 k-points) on 16 vCPUs (AMD EPYC).", "PBEsol+U DFPT permittivity and Born charges with their ground state (36 atoms, 60 k-points, further k-points of its own for the field's response, spin-polarised): 2.9 min on 16 vCPUs (AMD EPYC).", "phonopy, phonon spectrum and thermal properties from given force constants (18 atoms): 5 s on 4 vCPUs (AMD EPYC).", "phonopy, phonon density of states from given force constants (18 atoms): 3 s on 4 vCPUs (AMD EPYC).", "phonopy, phonon dispersion from given force constants (18 atoms): 2 s on 4 vCPUs (AMD EPYC).", "Together these used 166 vCPU-hours."]}}